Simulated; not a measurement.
{"formula": "Dy4GaSbS9", "space_group": "Aea2", "property": "the band gap in the modified Becke–Johnson potential, a semilocal stand-in for a hybrid", "method": {"name": "the mBJ potential, starting from the crystal as relaxed in r²SCAN", "program": "VASP 6.6.1", "run_in": "mBJ", "in_general": "Tran and Blaha's potential (2009) is made for gaps. It is self-consistent on the ground state's structure and magnetic order, without spin–orbit coupling. In our tests against measured gaps, it erred by 0.2 eV without bias for 29 common s–p semiconductors, where r²SCAN was 0.55 too low. mBJ averaged 0.7 too low for wide-gap insulators, 0.4 for empty d shells and 1.3 for copper(I). Open d shells can be far off. VASP gives the potential and its levels, and our own scripts find the band edges.", "caveats": ["The authors of mBJ fitted its two parameters to the measured band gaps of 23 solids, and this crystal may have been among them.", "Our PAW files hold the 4f electrons of Dy in the core, as those of a trivalent ion, so its 4f moments and levels are left out unless a method treats that shell by name."]}, "structure": {"cell": {"a": 13.488, "b": 13.842, "c": 14.099}, "sites": [["Dy", "8b", 0.0995, 0.1716, 0], ["Dy", "8b", 0.1039, 0.1093, 0.4534], ["Dy", "8b", 0.1865, 0.1659, 0.719], ["Dy", "8b", 0.1883, 0.3902, 0.4919], ["Ga", "8b", 0.0903, 0.3947, 0.2272], ["Sb", "8b", 0.1141, 0.4204, 0.7634], ["S", "4a", 0, 0, 0.0081], ["S", "4a", 0, 0, 0.6341], ["S", "8b", 0.014, 0.1928, 0.8197], ["S", "8b", 0.0695, 0.254, 0.575], ["S", "8b", 0.0819, 0.0945, 0.257], ["S", "8b", 0.0996, 0.4093, 0.9366], ["S", "8b", 0.1886, 0.3005, 0.1322], ["S", "8b", 0.1968, 0.4866, 0.316], ["S", "8b", 0.2442, 0.2321, 0.3873], ["S", "8b", 0.2464, 0.0578, 0.0713]], "relaxed_in": "r²SCAN", "starting_structure": "a measured one from the Crystallography Open Database"}, "values": {"band_gap_in_mBJ_in_eV": 2.97, "excess_of_the_least_direct_gap_over_the_band_gap_in_mBJ_in_eV": 0.05}, "notes_on_the_results": {"notes": ["Band gap in mBJ, by VASP, on the structure that r²SCAN gave: 2.97 eV, indirect, from a point near k = (0.36, 0.02, 0) to a point near k = (0.42, 0, 1). The least direct gap is 3.02 eV, at a point near k = (0.31, 0, 0.01). Here k is in the reciprocal axes of the conventional cell.", "The potential's strength c, which follows from the cell's mean of |∇ρ|/ρ, is 1.25. Becke and Johnson's own potential has c = 1.", "Band gap in r²SCAN itself, by our DFT code in the ground state: 2.61 eV, indirect, from a point near k = (0.35, 0.03, 0) to the zone-boundary point k = (0, 0, 1)."]}, "run_times": {"this_calculation": ["VASP, mBJ ground state and band-edge search (60 atoms, 8 k-points): 2.6 h on 16 vCPUs (AMD EPYC)."]}}